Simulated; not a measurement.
{"formula": "AgRhO2", "space_group": "R-3m", "property": "point defect", "of": {"defect": "F on O's site"}, "method": {"name": "HSE06 supercell at one k-point, with the atoms held where r²SCAN left them after a search in PBEsol, and corrected for its size", "program": "VASP 6.6.1, with our DFT code for the band gap and the permittivities, and pydefect 0.10.1 for the correction", "known_error": "Twenty donors' levels were 0.13 eV from measured ones on average, but the eight deeper than 0.1 eV were 0.3 off and the worst 1.2."}, "notes": ["Charges from +1 to −1 were calculated, in a supercell of 72 atoms whose images lie 9.9 Å apart. There, at one mean-value k-point, away from Γ, VASP relaxed ten defect structures with PBEsol, and then, with r²SCAN, the best at each charge that the defect held. A relaxation stops, often at its first step in the second functional, once it is predicted to gain under 4 meV more in the first or 8 meV in the second, and that gain is counted. One that runs out of steps may have up to 50 meV left. The size correction (after Kumagai and Oba) uses a static permittivity of 11.8 to 12.4 by axis.", "Only the nearest neighbours are listed, so longer bonds may be left out.", "The remaining notes are on the crystal's structure and ground state.", "r²SCAN puts Cu's and Ag's filled d levels too high, so such a compound's gap is typically 0.8 to 1.5 eV too narrow, and can close."], "caution": "Some of these results are doubtful; see the notes after them.", "structure": {"cell": {"a": 3.075, "c": 18.684}, "sites": [["Ag", "3a", 0, 0, 0], ["Rh", "3b", 0, 0, 0.5], ["O", "6c", 0, 0, 0.1126]], "relaxed_in": "r²SCAN", "starting_structure": "a calculated one from the Materials Project"}, "values": {"host_band_gap_eV": 2.11, "stable_charges": [1, 0], "further_charges_may_be_stable": true, "transition_levels": [{"charges": "+1/0", "above_valence_band_eV": null, "below_conduction_band_eV": null}]}, "ground_state": {"method": "r²SCAN", "program": "our DFT code", "energy_above_hull_meV_per_atom": 0, "magnetic_order": "none"}, "notes_on_the_results": {"notes": ["VASP then ran HSE06 on three of the defect's structures and on the perfect cell, with the atoms held. Those are the states that were stable in r²SCAN or might become so, and the hybrid hasn't tested any other charge. The valence-band top is the perfect cell's highest level, moved by r²SCAN's step from its k-point to the true top, and the gap of 2.1 eV is HSE06's by our DFT code.", "A carrier that is widely spread in r²SCAN isn't shown to be localised in the hybrid. In so small a cell its exchange with itself and the size correction then make its level too deep, so that isn't settled.", "As the Fermi level rises through the gap, the defect's charge goes from +1 to 0. (+1/0) isn't settled, and came out 1.93 eV above the valence-band top and 0.18 eV below the conduction-band bottom. No negative state was found to be stable in the gap (though the crossing (0/−1) lies only 0.27 eV inside the conduction band).", "Counting from the valence-band top, the study from r²SCAN's energies, in the same gap, has (+1/0) shallow, about 0.044 eV from the conduction-band bottom by a hydrogen-like model.", "At a charge of +1, it has 1 Ag at 2.15 Å and 3 Rh at 2.15 Å, where O had 3 Rh at 2.04 Å and 1 Ag at 2.10 Å. At a charge of 0, with one unpaired electron and 52% of the atoms' spin on three Rh, it has 1 Ag at 2.14 Å and 3 Rh at 2.16 Å, where O had 3 Rh at 2.04 Å and 1 Ag at 2.10 Å.", "At a charge of −1 the extra electrons spread widely from each of the search's usual starting structures that settled in PBEsol, whose conduction band lies too low. So four distorted starting structures were relaxed again at a k-point where that band lies 0.37 eV higher. None gave a settled structure with those electrons localised in the gap. A DX centre isn't ruled out."]}, "run_times": {"this_property": ["Our DFT code, r²SCAN single point (4 atoms, 256 k-points): 4 s on 4 vCPUs (AMD EPYC).", "Our DFT code, HSE06 single point with band energies (4 atoms, 432 k-points, bands at 4 k-points): 52 s on 16 vCPUs (AMD EPYC).", "Our DFT code, r²SCAN single point with band energies (4 atoms, 432 k-points, bands at 4 k-points): 4 s on 4 vCPUs (AMD EPYC).", "Our DFT code, r²SCAN DFPT Γ-point phonons, permittivity and Born charges with their ground state (4 atoms, 400 k-points, further k-points of its own for the field's response): 33 s on 4 vCPUs (Intel Xeon).", "pydefect, finite-size charge corrections, 12 runs: 2 to 4 s each on 4 vCPUs, summing to 34 s.", "Its runs, timed or not, include those on the perfect crystal, and the semilocal search for the defect's structures."]}}